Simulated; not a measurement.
{"formula": "MgZr2C", "space_group": "R3m", "property": "relaxed structure and formation energy", "method": {"name": "r²SCAN", "program": "dft", "known_error": "On alloys and other crystals with few anions or none in our tests, it missed measured formation enthalpies by 0.05 eV per atom and volumes by 1.5% on average. Its competing phases and elements may have used any of our builds. Put on one zero, their energies agreed within 0.13 meV per atom in nine of ten, but about one magnetic run in fifty ended in another state."}, "notes": ["A learned potential took the relaxation's first steps, and DFT finished it. No distortion of lower symmetry was looked for, except any that an order of spins or orbitals brings, so the crystal may be unstable against one.", "In our tests the cohesive energies of 22 transition metals missed by 0.4 eV per atom on average, and a compound carries its elements' errors in proportion.", "The states at the Fermi level are averaged over about 0.1 eV.", "A label such as Zr1 counts that element's sites, in the structure's order.", "The formation energy is relative to hcp Mg, ω-Zr (lower in r²SCAN than its usual form) and graphite."], "values": {"formation_energy_eV_per_atom": -0.528, "energy_above_hull_meV_per_atom": 33, "cohesive_energy_eV_per_atom": 5.7, "band_gap_eV": 0.0, "states_at_fermi_level_per_eV_per_atom": 0.46, "unenhanced_sommerfeld_coefficient_mJ_per_K2_per_mol_of_atoms": 1.08, "density_g_per_cm3": 4.75, "volume_Å3_per_atom": 19.11, "magnetic_order": "antiferromagnetic", "kind_of_order_is_decided_in_this_method": true, "net_moment_μB_per_formula_unit": 0.0, "dimensions_of_bonding": 3, "is_polar": true, "nearest_neighbours_Å": {"Zr–C": 2.28, "Mg–Mg": 3.33}, "neighbours": {"Mg": "6 Mg at 3.33 Å and 6 Zr (3 at 3.33 and 3 at 3.36 Å) [anticuboctahedron]", "Zr1": "3 C at 2.29 Å, 9 Zr (3 at 3.14 and 6 at 3.33 Å) and 3 Mg at 3.36 Å", "Zr2": "3 C at 2.28 Å, 9 Zr (3 at 3.14 and 6 at 3.33 Å) and 3 Mg at 3.33 Å", "C": "6 Zr (3 at 2.28 and 3 at 2.29 Å) [CZr₆ octahedron, angles 87 to 94°]"}, "lowest_mixture_of_other_formulas": [{"formula": "Zr3C2", "space_group": "Fddd", "share_of_atoms": 0.625, "formation_energy_eV_per_atom": -0.885, "structure_is_from": "OQMD"}, {"formula": "MgZr", "space_group": "P4/nmm", "share_of_atoms": 0.25, "formation_energy_eV_per_atom": -0.023, "structure_is_from": "OQMD"}, {"formula": "Mg", "share_of_atoms": 0.125}], "energy_above_that_mixture_meV_per_atom": 31}, "structure": {"cell": {"a": 3.329, "c": 23.891}, "sites": [["Mg", "3a", 0, 0, 0], ["Zr", "3a", 0, 0, 0.2181], ["Zr", "3a", 0, 0, 0.4474], ["C", "3a", 0, 0, 0.8324]], "relaxed_in": "r²SCAN", "before_relaxation": {"source": "a calculated one from the Alexandria database", "space_group": "Cm", "cell": {"a": 5.791, "b": 3.338, "c": 8.162, "beta": 102.73}, "sites": [["Mg", "2a", 0, 0, 0], ["Zr", "2a", 0.2145, 0, 0.6567], ["Zr", "2a", 0.4502, 0, 0.3438], ["C", "2a", 0.8319, 0, 0.499]]}}, "notes_on_the_results": {"notes": ["The hull is built from a list of measured and predicted phases of these elements, in the same method. Most of those were relaxed by a learned potential and then loosely by DFT, which in a few left the potential's cell as it was. Unlike the crystal, the competing phases and elements weren't searched for opposed orders of spins that no one atom holds, which could lower some of them.", "The crystal's relaxation began in space group Cm with 4 atoms in the primitive cell, and ended within 0.03 Å of the higher symmetry of space group R3m.", "Through its 3 C, each Zr shares edges with 3 Zr, and corners with 9 Zr (Zr–C–Zr 93 to 180°). That count leaves out Mg.", "The crystal lies 33 meV per atom above another structure of this formula, one from Alexandria in space group R-3m. That structure has a formation energy of −0.561 eV per atom and 18.9 Å³ per atom, and is listed with 4 atoms in its primitive cell. On its own mesh of k-points, that structure's gap is zero in r²SCAN.", "Each spin is spread over several atoms or lies between them. The spin density's absolute value adds up to 0.45 μB per formula unit, and the moments within atomic spheres, without their signs, to 0.13. The state that counts as parallel spins has a net moment of 0.24 μB per formula unit, though part of that state's own spin density is opposed, so that its absolute value adds up to 0.43. DFT often gives a metal weak moments that the real one lacks, so this one's may not be real."]}, "run_times": {"relaxation_and_ground_state": ["The learned potential PET-MAD, first guess at the structure, which DFT may not use (4 atoms): 10 s on 4 vCPUs (AMD EPYC).", "r²SCAN single point, 6 runs (4 atoms): from 10 s (484 k-points, light settings) to 31 s (480 k-points, spin-polarised, light settings) on 4 vCPUs (Intel Xeon), summing to 2.1 min.", "r²SCAN single point, 4 runs (8 atoms, spin-polarised, light settings): from 11 s (242 k-points) to 14 s (240 k-points) on 16 vCPUs (Intel Xeon), summing to 52 s.", "r²SCAN relaxation, 3 runs (4 atoms): from 51 s (2,800 k-points, 8 steps) to 2.8 min (2,800 k-points, spin-polarised, 7 steps) on 16 vCPUs (Intel Xeon), summing to 4.6 min.", "r²SCAN relaxation (4 atoms, 484 k-points, 7 steps): 29 s on 4 vCPUs (Intel Xeon).", "r²SCAN single point, 9 runs (spin-polarised): from 13 s (4 atoms, 192 k-points, light settings) to 10 min (8 atoms, 1,600 k-points) on 4 vCPUs (Intel Xeon), summing to 15 min.", "r²SCAN single point, 2 runs (8 atoms, 3,645 k-points, spin-polarised): 7.7 to 12 min each on 16 vCPUs (Intel Xeon).", "r²SCAN single point (8 atoms, 1,600 k-points, spin-polarised): 12 min on 4 vCPUs (Intel Xeon).", "r²SCAN relaxation (8 atoms, 1,600 k-points, spin-polarised, 5 steps): 1.7 min on 16 vCPUs (Intel Xeon).", "r²SCAN single point with band energies (8 atoms, 1,600 k-points, bands at 400 k-points, spin-polarised): 5.9 min on 4 vCPUs (Intel Xeon).", "Together these used 9.6 vCPU-hours."]}}